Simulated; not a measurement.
{"formula": "C4H12N6", "space_group": "P2_1/c", "property": "spin–orbit splittings at the band edges", "method": {"name": "r²SCAN with spin–orbit coupling", "program": "dft", "known_error": "In our tests on 11 semiconductors with no atom heavier than tellurium, r²SCAN's split-off energies were typically 5% under the measured ones (in Carrier and Wei, arXiv:cond-mat/0403409), while its gaps are usually too narrow, and its spin splittings have had only one test against measurement (Sakano et al., arXiv:1205.3005)."}, "notes": ["The bands, and so the gap, were made self-consistent with spin–orbit coupling, with no atom moved.", "The crystal has an inversion, which with time reversal keeps every level twofold, so no band's spins are split.", "Coordinates of k are in the reciprocal axes of the conventional cell.", "The remaining notes are on the crystal's structure and ground state.", "In a crystal of molecules, the gap in r²SCAN+rVV10 was typically 35 to 45% narrower than by G₀W₀ in our tests."], "structure": {"cell": {"a": 6.168, "b": 4.774, "c": 12.529, "beta": 117.71}, "sites": [["C", "4e", 0.2096, 0.1873, 0.4611], ["C", "4e", 0.2821, 0.5971, 0.1326], ["H", "4e", -0.0002, 0.0398, 0.1041], ["H", "4e", 0.1523, 0.5687, 0.2561], ["H", "4e", 0.2603, 0.009, 0.4215], ["H", "4e", 0.3348, 0.769, 0.0903], ["H", "4e", 0.3745, 0.1925, 0.0184], ["H", "4e", 0.4459, 0.0264, 0.688], ["N", "4e", 0.0412, 0.1386, 0.8632], ["N", "4e", 0.1058, 0.0874, 0.5384], ["N", "4e", 0.1868, 0.7193, 0.2074]], "relaxed_in": "r²SCAN+rVV10", "starting_structure": "a measured one from the Crystallography Open Database"}, "values": {"r²SCAN_gap_without_the_coupling_eV": 4.92, "r²SCAN_gap_with_the_coupling_eV": 4.92, "valence_top_at": "zone-boundary point k = (0.5, 0.5, −0.5)", "conduction_bottom_at": "zone-boundary point k = (0.5, 0, 0)", "valence_spin_splitting_meV": 0, "valence_spin_splitting_coefficient_α_eV_Å": 0, "conduction_spin_splitting_meV": 0, "conduction_spin_splitting_coefficient_α_eV_Å": 0}, "ground_state": {"method": "r²SCAN+rVV10", "program": "dft", "energy_above_hull_meV_per_atom": 281, "magnetic_order": "none"}, "notes_on_the_results": {"notes": ["Without the coupling, neither edge is a threefold level that lies clear of the other bands, so no split-off energy is given.", "The remaining notes are on the crystal's structure and ground state.", "Its volume ends 6% smaller than in the measured structure from which it began. The calculation leaves out thermal and zero-point expansion."]}, "run_times": {"this_property": ["r²SCAN single point (44 atoms, 32 k-points): 19 s on 4 vCPUs (Intel Xeon).", "r²SCAN single point (44 atoms, 120 k-points): 8 s on 16 vCPUs (Intel Xeon).", "r²SCAN single point with band energies, 3 runs (44 atoms, 32 k-points): from 5 s (bands at 35 k-points) to 11 s (bands at 87 k-points) on 16 vCPUs (AMD EPYC), summing to 24 s.", "r²SCAN+SOC single point with band energies (44 atoms, 32 k-points, with a search for the band edges over many further k-points): 14 s on 16 vCPUs (AMD EPYC).", "Together these used 14 vCPU-minutes."]}}